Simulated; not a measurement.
{"formula": "Sr4Mn3O10", "space_group": "Cmce", "property": "Bader charges", "method": {"name": "r²SCAN+U (U = 1.7 eV on Mn), with Bader's analysis of the density", "program": "our DFT code", "known_error": "In our tests on over 100 crystals, our DFT code's and VASP's mean charges of an element differed by 0.01 e in the median, and by about 0.3 e at most, in perchlorates, where our DFT code's match a calculation with all the electrons."}, "notes": ["Sites are numbered by element in the order of the structure's list, and are given only where an element's atoms differ by 0.05 e or more.", "A Bader charge is not an oxidation state: in a salt it's usually smaller, and in an alloy it also counts how the atoms share the space.", "Our own script averages the atoms' charges, and gives any maximum of the density on a bond between two like atoms of a non-metal or metalloid to those atoms.", "The remaining notes are on the crystal's structure and ground state.", "In our tests on oxides, the gap in r²SCAN with a U missed measured ones by 0.5 eV on average, and was about as often too wide as too narrow.", "r²SCAN+U can choose the wrong magnetic order, or give one to a crystal that really has none."], "caution": "The crystal's structure or ground state is in some doubt; see the notes after the results.", "structure": {"cell": {"a": 5.477, "b": 12.416, "c": 12.589}, "sites": [["Sr", "8f", 0, 0.0319, 0.3581], ["Sr", "8f", 0, 0.239, 0.1146], ["Mn", "4a", 0, 0, 0], ["Mn", "8f", 0, 0.1297, 0.8477], ["O", "8e", 0.25, 0.3828, 0.25], ["O", "8f", 0, 0.0363, 0.1461], ["O", "8f", 0, 0.2259, 0.3454], ["O", "16g", 0.2285, 0.1088, 0.9634]], "relaxed_in": "r²SCAN+U (U = 1.7 eV on Mn)", "starting_structure": "a calculated one from the Materials Project"}, "values": {"mean_charges_e": {"Sr": 1.64, "Mn": 1.95, "O": -1.24}, "charges_of_unlike_sites_e": {"O1": -1.23, "O2": -1.27, "O3": -1.25, "O4": -1.22}, "mean_basin_volumes_Å3": {"Sr": 16.1, "Mn": 6.5, "O": 13.0}}, "ground_state": {"method": "r²SCAN+U", "program": "our DFT code", "energy_above_hull_meV_per_atom": 4, "magnetic_order": "antiferromagnetic"}, "notes_on_the_results": {"notes": ["The remaining notes are on the crystal's structure and ground state.", "The crystal's relaxation began in space group P222_1 with 68 atoms in the primitive cell, and ended within 0.03 Å of the higher symmetry of space group Cmce.", "In rougher runs, whose k-points may differ, another magnetic order lies only 1.1 meV per Mn above the one that is given, and has a gap in r²SCAN+U that is about 0.5 eV narrower."]}, "run_times": {"this_property": ["Our DFT code, r²SCAN+U single point with Bader charges (68 atoms, 63 k-points, spin-polarised): 6.1 min on 16 vCPUs (Intel Xeon)."]}}